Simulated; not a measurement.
{"material": "amorphous Al₅₆Si₄₄ oxide", "family": "silicate glasses and oxynitrides", "design": {"base": "Si", "second": "Al", "second_percent": 56, "third": null, "third_percent": 0, "fourth": null, "fourth_percent": 0, "nitrogen": 0}, "nominal_atomic_percent": {"Al": 20.59, "O": 63.24, "Si": 16.18}, "method": "One cell of this glass, which learned potentials quenched from the melt and DFT then relaxed. One cell's values scatter about the glass's. Springs kept the hot anions from pairing. So fast a quench leaves more disorder than a real glass has, and the composition may really crystallise or unmix. VASP then calculated the cells in r²SCAN+rVV10 at one k-point, without spin. A cell counts as relaxed if no force is over 0.15 eV/Å. A learned potential proposes how the ions follow a strain or a field, and directions in which it slides are pinned. That can leave one cell's modulus a fifth too high. The moduli are Voigt's averages, an upper bound. Neighbours are counted within 1.32 times the cation's usual distance to its three nearest anions, and their means are over the cations. The mean bond length averages each kind of bond's median. The formation energy is from the elements' crystals and molecules, whose runs had their own cutoff and k-meshes, with no correction. The electrons' responses are plain r²SCAN's. The spectrum is of independent electrons on a finer mesh, with the empty bands raised by HSE06's shift. Tauc's line is fitted where α is 30,000 to 200,000 per cm, and no gap is given where it ends well below the cells' lowest transitions. The index is at 633 nm, from ε∞ in a finite field, with that spectrum's dispersion.", "check_against_measurements": {"summary": "Against measurements on dense films and bulk glasses of oxides and oxynitrides, this method's mean error, and its root-mean-square error in a change, were: density 1% low and 5% (45 cases); Young's modulus 18% low and 21% (29 cases); index 1% high and 3% (34 cases); dielectric constant κ 3% low and 37% (76 cases); Tauc gap 13% low and 23% (31 cases, and 1 with no value). Over amorphous materials of all sorts, they were 1% high and 2% for 50 bond lengths, and 1% high and 13% for 53 coordination numbers. No formation energy or thermal conductivity was compared.", "properties": {"density": {"bar": "met", "least_change_taken_as_resolved": "12%"}, "Young's modulus": {"bar": "missed, with an error in a change of 21% (23% among films), against a bar of 11% and 64% for predicting no change", "least_change_taken_as_resolved": "26%"}, "refractive index": {"bar": "missed, with an error in a change of 4.1% among films, against a bar of 3.5% and 19% for predicting no change", "least_change_taken_as_resolved": "7%"}, "dielectric constant κ": {"bar": "missed, with an error in a change of 37% (45% among films), against a bar of 15% and 90% for predicting no change", "least_change_taken_as_resolved": "45%"}, "Tauc gap": {"bar": "missed, with an error in a change of 23%, against a bar of 9% and 39% for predicting no change", "least_change_taken_as_resolved": "26%"}, "mean bond length": {"bar": "missed, with an error in a change of 2.7% among films, against a bar of 2% and 22% for predicting no change", "least_change_taken_as_resolved": "4%"}, "mean coordination number": {"bar": "missed, with an error in a change of 13% (15% among films), against a bar of 10% and 69% for predicting no change", "least_change_taken_as_resolved": "17%"}}}, "atoms_in_the_cell": {"Al": 20, "O": 62, "Si": 16}, "density_g_per_cm3": 2.393, "youngs_modulus_gpa": 75.194, "mean_coordination": 4.111, "mean_bond_length_angstrom": 1.712, "formation_energy_ev_per_atom": -3.036, "bulk_modulus_gpa": 53.561, "shear_modulus_gpa": 29.697, "failures": [], "structure_from_the_learned_potential": {"cubic_cell_side_angstrom": 11.13, "positions_angstrom": {"Al": [[10.626, 5.934, 6.121], [5.337, 2.532, 1.538], [1.659, 9.608, 2.58], [2.955, 6.746, 1.817], [9.318, 4.469, 8.765], [5.674, 4.204, 10.066], [7.52, 10.596, 7.319], [11.037, 2.967, 5.126], [6.282, 10.814, 1.514], [4.713, 7.17, 10.239], [10.198, 9.211, 2.851], [5.171, 5.15, 1.399], [8.752, 1.071, 4.419], [0.619, 6.042, 8.855], [8.355, 4.749, 5.909], [3.538, 5.99, 8.21], [3.366, 9.684, 0.304], [3.621, 9.899, 6.544], [3.786, 5.976, 4.258], [0.782, 10.739, 0.11]], "O": [[3.94, 5.397, 2.641], [11.047, 0.915, 10.596], [5.156, 6.947, 4.592], [0.587, 8.881, 3.792], [7.006, 9.883, 0.238], [3.638, 2.343, 5.196], [7.862, 1.117, 7.763], [0.712, 7.002, 5.689], [3.535, 2.874, 7.778], [10.61, 5.273, 7.759], [6.537, 10.111, 3.079], [2.495, 10.972, 3.211], [8.271, 5.186, 2.702], [5.877, 2.473, 6.714], [6.636, 7.103, 6.804], [4.667, 9.056, 10.362], [6.105, 3.892, 2.44], [8.219, 3.774, 7.389], [4.737, 3.701, 0.324], [2.682, 8.571, 1.56], [5.172, 9.144, 6.208], [8.486, 9.101, 7.136], [2.38, 0.153, 0.681], [10.064, 4.444, 5.316], [7.093, 4.439, 4.846], [7.587, 11.063, 5.389], [4.494, 10.613, 1.412], [1.767, 9.448, 10.359], [9.085, 10.437, 3.553], [1.173, 2.601, 9.047], [8.144, 2.457, 3.521], [1.855, 5.783, 0.894], [3.086, 7.295, 9.399], [9.538, 7.634, 2.782], [0.148, 9.947, 1.587], [6.501, 1.349, 1.267], [6.598, 5.29, 0.087], [3.015, 4.84, 5.289], [10.15, 1.545, 5.235], [7.734, 8.409, 4.777], [4.13, 0.413, 6.794], [2.439, 7.075, 3.697], [8.936, 6.503, 6.132], [4.489, 6.714, 0.752], [8.29, 5.753, 9.291], [3.866, 1.967, 2.26], [2.078, 4.988, 8.312], [3.988, 6.835, 6.836], [4.853, 5.56, 9.268], [11.034, 5.548, 10.306], [9.801, 3.079, 9.637], [0.776, 7.719, 8.524], [6.567, 7.62, 10.05], [1.34, 3.178, 6.424], [2.523, 9.071, 5.438], [10.571, 5.403, 1.741], [8.595, 6.855, 0.596], [6.532, 3.034, 9.194], [1.243, 3.149, 4.0], [6.542, 10.032, 8.685], [2.777, 9.558, 8.019], [0.574, 3.378, 0.373]], "Si": [[2.003, 3.347, 7.937], [7.611, 6.392, 10.563], [7.601, 9.896, 4.202], [0.502, 5.009, 0.589], [5.23, 7.543, 6.074], [7.11, 2.518, 7.794], [7.458, 3.923, 3.366], [9.241, 6.271, 1.988], [2.438, 3.392, 5.027], [3.324, 0.52, 2.031], [6.312, 9.331, 10.068], [1.589, 7.983, 4.785], [4.341, 1.959, 6.62], [7.98, 7.849, 6.294], [2.053, 8.57, 8.983], [0.029, 2.479, 10.243]]}}, "structure_relaxed_by_dft": {"cubic_cell_side_angstrom": 11.119, "positions_angstrom": {"Al": [[10.614, 5.915, 6.11], [5.334, 2.524, 1.534], [1.662, 9.589, 2.574], [2.97, 6.746, 1.82], [9.301, 4.458, 8.739], [5.664, 4.197, 10.055], [7.533, 10.586, 7.308], [11.024, 2.954, 5.117], [6.281, 10.8, 1.505], [4.706, 7.165, 10.228], [10.191, 9.21, 2.855], [5.171, 5.142, 1.399], [8.745, 1.061, 4.422], [0.611, 6.044, 8.842], [8.337, 4.745, 5.895], [3.533, 5.983, 8.203], [3.362, 9.676, 0.297], [3.621, 9.895, 6.537], [3.787, 5.976, 4.258], [0.772, 10.725, 0.111]], "O": [[3.949, 5.393, 2.646], [11.033, 0.916, 10.591], [5.169, 6.93, 4.595], [0.584, 8.87, 3.79], [7.005, 9.867, 0.233], [3.64, 2.355, 5.181], [7.865, 1.118, 7.75], [0.712, 6.978, 5.675], [3.528, 2.881, 7.762], [10.596, 5.261, 7.752], [6.524, 10.089, 3.067], [2.51, 10.938, 3.226], [8.261, 5.187, 2.707], [5.876, 2.477, 6.7], [6.631, 7.105, 6.82], [4.661, 9.046, 10.346], [6.102, 3.883, 2.43], [8.205, 3.771, 7.374], [4.733, 3.695, 0.326], [2.681, 8.556, 1.548], [5.171, 9.145, 6.188], [8.5, 9.095, 7.133], [2.364, 0.143, 0.704], [10.045, 4.427, 5.31], [7.063, 4.446, 4.842], [7.576, 11.047, 5.39], [4.493, 10.604, 1.401], [1.763, 9.444, 10.349], [9.072, 10.434, 3.554], [1.169, 2.61, 9.045], [8.129, 2.451, 3.538], [1.869, 5.771, 0.912], [3.079, 7.287, 9.392], [9.518, 7.639, 2.788], [0.145, 9.926, 1.587], [6.498, 1.344, 1.261], [6.59, 5.281, 0.084], [3.003, 4.846, 5.286], [10.146, 1.525, 5.239], [7.723, 8.395, 4.781], [4.119, 0.42, 6.782], [2.451, 7.081, 3.692], [8.928, 6.49, 6.125], [4.493, 6.705, 0.751], [8.288, 5.746, 9.276], [3.867, 1.964, 2.266], [2.065, 4.994, 8.29], [3.984, 6.842, 6.837], [4.845, 5.553, 9.26], [11.043, 5.561, 10.304], [9.782, 3.086, 9.632], [0.773, 7.72, 8.502], [6.56, 7.61, 10.038], [1.331, 3.177, 6.412], [2.514, 9.064, 5.448], [10.565, 5.409, 1.749], [8.587, 6.849, 0.597], [6.522, 3.029, 9.185], [1.236, 3.146, 3.985], [6.536, 10.017, 8.659], [2.796, 9.555, 8.02], [0.568, 3.378, 0.386]], "Si": [[1.991, 3.351, 7.926], [7.608, 6.384, 10.55], [7.583, 9.879, 4.198], [0.51, 5.011, 0.597], [5.231, 7.541, 6.072], [7.106, 2.516, 7.784], [7.446, 3.921, 3.366], [9.231, 6.273, 1.995], [2.43, 3.396, 5.013], [3.324, 0.514, 2.042], [6.307, 9.32, 10.048], [1.586, 7.976, 4.786], [4.338, 1.965, 6.606], [7.98, 7.839, 6.299], [2.051, 8.568, 8.971], [0.02, 2.482, 10.241]]}}, "run_times": ["melt and quench on the learned potential PET-MAD-S 1.6 (with VASP's single points, to correct its pressure), 5 runs (98 atoms): 3,526 to 5,509 s each on 4 vCPUs (AMD EPYC, Intel Xeon).", "r²SCAN+rVV10 relaxation in VASP, 6 runs (98 to 103 atoms): 179 to 412 s each on 16 vCPUs (AMD EPYC, Intel Xeon).", "r²SCAN response to a field in VASP, 4 runs (98 to 103 atoms): 482 to 956 s each on 16 vCPUs (AMD EPYC, Intel Xeon).", "r²SCAN+rVV10 force constants in VASP, 4 runs (98 to 103 atoms): 470 to 578 s each on 16 vCPUs (AMD EPYC).", "r²SCAN+rVV10 elastic constants in VASP, 6 runs (98 to 103 atoms): 525 to 834 s each on 16 vCPUs (AMD EPYC).", "HSE06 levels in VASP, 4 runs (98 to 103 atoms): 80 to 139 s each on 16 vCPUs (AMD EPYC, Intel Xeon).", "r²SCAN optical spectrum in VASP, 4 runs (98 to 103 atoms): 331 to 676 s each on 16 vCPUs (AMD EPYC, Intel Xeon).", "melt and quench on the learned potential PET-MAD-S 1.6 (103 atoms): 5,330 s on 4 vCPUs (AMD EPYC)."]}